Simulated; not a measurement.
{"formula": "LiMgCdF6", "space_group": "P4_2nm", "property": "relaxed structure and formation energy", "method": {"name": "r²SCAN", "program": "dft", "known_error": "On oxides and halides in our tests, it missed measured formation enthalpies by 0.07 eV per atom and volumes by 1% on average. Its competing phases and elements may have used any of our builds. Put on one zero, their energies agreed within 0.13 meV per atom in nine of ten, but about one magnetic run in fifty ended in another state."}, "notes": ["A learned potential took the relaxation's first steps, and DFT finished it. No distortion of lower symmetry was looked for, except any that an order of spins or orbitals brings, so the crystal may be unstable against one.", "The hull is built from a list of measured and predicted phases of these elements, in the same method. Most of those were relaxed by a learned potential and then loosely by DFT, which in a few left the potential's cell as it was.", "The states at the Fermi level are averaged over about 0.1 eV.", "A label such as F1 counts that element's sites, in the structure's order.", "The formation energy is relative to bcc Li, hcp Mg, hcp Cd and F₂ molecules.", "Our list of phases has no other structure of this formula, so none was compared.", "Without a U, r²SCAN can turn an insulating oxide or halide with moments into a metal.", "r²SCAN can give a metal moments that are too large, or that the real one lacks, and can choose the wrong order."], "values": {"formation_energy_eV_per_atom": -2.73, "energy_above_hull_meV_per_atom": 90, "cohesive_energy_eV_per_atom": 3.8, "band_gap_eV": 0.0, "states_at_fermi_level_per_eV_per_atom": 0.62, "unenhanced_sommerfeld_coefficient_mJ_per_K2_per_mol_of_atoms": 1.47, "density_g_per_cm3": 4.01, "volume_Å3_per_atom": 11.84, "magnetic_order": "ferromagnetic", "kind_of_order_is_decided_in_this_method": true, "net_moment_μB_per_formula_unit": 1.0, "dimensions_of_bonding": 3, "is_polar": true, "nearest_neighbours_Å": {"Mg–F": 1.98, "Li–F": 2.01, "Cd–F": 2.13}, "neighbours": {"Li": "6 F (2 at 2.01, 2 at 2.02 and 2 at 2.04 Å) [LiF₆ octahedron, angles 73 to 101°]", "Mg": "6 F (2 at 1.98 and 4 at 1.99 Å) [MgF₆ octahedron, angles 75 to 100°]", "Cd": "6 F (2 at 2.13, 2 at 2.15 and 2 at 2.16 Å) [CdF₆ octahedron, angles 76 to 103°]", "F1": "1 Mg at 1.99 Å, 1 Li at 2.04 Å and 1 Cd at 2.13 Å", "F2": "1 Mg at 1.99 Å, 1 Li at 2.01 Å and 1 Cd at 2.16 Å", "F3": "1 Mg at 1.98 Å, 1 Li at 2.02 Å and 1 Cd at 2.15 Å"}, "shortest_distances_of_other_pairs_Å": {"Li–Cd": 3.15, "Mg–Cd": 3.17, "Li–Mg": 3.21}, "lowest_mixture_of_other_formulas": [{"formula": "CdF2", "space_group": "Fm-3m", "share_of_atoms": 0.333, "formation_energy_eV_per_atom": -2.495, "structure_is_from": "the Materials Project"}, {"formula": "MgF2", "space_group": "P4_2/mnm", "share_of_atoms": 0.333, "formation_energy_eV_per_atom": -3.835, "structure_is_from": "the Materials Project"}, {"formula": "LiF", "space_group": "Fm-3m", "share_of_atoms": 0.222, "formation_energy_eV_per_atom": -3.171, "structure_is_from": "the Materials Project"}, {"formula": "F2", "space_group": "C2/c", "share_of_atoms": 0.111, "formation_energy_eV_per_atom": -0.048, "structure_is_from": "the Materials Project"}], "energy_above_that_mixture_meV_per_atom": 90}, "structure": {"cell": {"a": 4.729, "c": 9.535}, "sites": [["Li", "2a", 0, 0, 0], ["Mg", "2a", 0, 0, 0.3367], ["Cd", "2a", 0, 0, 0.6696], ["F", "4c", 0.1815, 0.1815, 0.1718], ["F", "4c", 0.1989, 0.1989, 0.4913], ["F", "4c", 0.204, 0.204, 0.8435]], "relaxed_in": "r²SCAN", "before_relaxation": {"source": "a calculated one from the Alexandria database", "space_group": "P4_2nm", "cell": {"a": 4.836, "c": 9.692}, "sites": [["Li", "2a", 0, 0, 0], ["Mg", "2a", 0, 0, 0.334], ["Cd", "2a", 0, 0, 0.6686], ["F", "4c", 0.1807, 0.1807, 0.1712], ["F", "4c", 0.197, 0.197, 0.4886], ["F", "4c", 0.2049, 0.2049, 0.8426]]}}, "notes_on_the_results": {"notes": ["Through its 6 F, Li shares edges with 1 Mg and 1 Cd, and corners with 4 Mg and 4 Cd. Through its 6 F, Mg shares edges with 1 Li and 1 Cd, and corners with 4 Li and 4 Cd. Through its 6 F, Cd shares edges with 1 Li and 1 Mg, and corners with 4 Li and 4 Mg."]}, "run_times": {"relaxation_and_ground_state": ["The learned potential PET-MAD, first guess at the structure, which DFT may not use (18 atoms): 10 s on 4 vCPUs (AMD EPYC).", "r²SCAN single point, 7 runs (18 atoms): from 20 s (75 k-points, spin-polarised) to 44 s (100 k-points, spin-polarised, light settings) on 4 vCPUs (Intel Xeon), summing to 3.8 min.", "r²SCAN single point, 10 runs (spin-polarised): from 18 s (36 atoms, 75 k-points, light settings) to 2.5 min (36 atoms, 256 k-points) on 16 vCPUs (Intel Xeon), summing to 9.6 min.", "r²SCAN relaxation (18 atoms, 192 k-points, spin-polarised, 5 steps): 21 s on 16 vCPUs (Intel Xeon).", "r²SCAN single point with band energies, 2 runs (18 atoms, 512 k-points, spin-polarised): 31 s (bands at 17 k-points) and 44 s (bands at 121 k-points) on 16 vCPUs (Intel Xeon).", "Together these used 3.3 vCPU-hours."]}}